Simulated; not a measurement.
{"formula": "CaZrO3", "space_group": "Cmcm", "property": "large polarons", "method": {"name": "r²SCAN, by Fröhlich's model and Feynman's solution of it, from the band masses, the Born charges and the vibrations at Γ", "program": "dft", "known_error": "In our tests on six simple semiconductors and halides, the electrons' coupling lay within 20% of the value that follows from measurements in five (listed by Devreese, arXiv:cond-mat/0004497) and was half of it in CuCl (whose measured phonon we took from memory), and holes, edges of d or f bands and compounds of Pb, Bi or Po weren't tested."}, "notes": ["Masses are in electron masses, at the polar phonons' energy from each band edge, and α is the Fröhlich coupling. The model leaves out short-range forces, which can trap a carrier whatever its α.", "Here k is in the reciprocal vectors of the cell that is given.", "The remaining notes are on the crystal's structure and ground state.", "The gap in r²SCAN is typically 20 to 30% too narrow, by our tests."], "caution": "Some of these results are doubtful; see the notes after them.", "structure": {"cell": {"a": 8.02, "b": 8.078, "c": 8.085}, "sites": [["Ca", "4c", 0, 0.0106, 0.25], ["Ca", "4c", 0, 0.4812, 0.25], ["Zr", "8d", 0.25, 0.25, 0], ["O", "8e", 0.1838, 0, 0], ["O", "8f", 0, 0.3112, 0.5529], ["O", "8g", 0.1878, 0.2582, 0.25]], "relaxed_in": "r²SCAN", "starting_structure": "a guess, made by putting other elements into another crystal's structure, and relaxing or resizing it with learned potentials"}, "values": {"electron_frohlich_coupling": null, "electron_polaron_binding_meV": null, "electron_polaron_mass_m_e": null, "hole_frohlich_coupling": null, "hole_polaron_binding_meV": null, "hole_polaron_mass_m_e": null, "mean_longitudinal_polar_phonon_meV": null}, "ground_state": {"method": "r²SCAN", "program": "dft", "energy_above_hull_meV_per_atom": 35, "magnetic_order": "none"}, "notes_on_the_results": {"notes": ["A vibration at Γ is imaginary, at 107i cm⁻¹, so the crystal would distort. That vibration's kinetic energy is 88% O and 12% Ca.", "ε∞ is 4.25. What follows is for the undistorted crystal, and leaves out any vibration that stays imaginary with the long wave's own field. By the others, 1/ε∞ − 1/ε₀, as a mean over directions, is 0.220. The longitudinal polar modes that screen most lie between 34 and 93 meV. Of all this, only ε∞ counts as a value.", "Electrons, at Γ: the conductivity mass is 0.68, and α uses ⟨√m⟩² = 0.75. Summed over the polar modes, α is 2.84, and with a mean phonon of 67 meV the length √(ħ/2mω) is 8.7 Å. The polaron is bound by 197 meV, and its mass is 1.4. With the band's anisotropy, the coupling is taken to add to the polaron's mass as α = 3.23 would in a round band. By direction and band, the masses run from about 0.48 to 2.2 or more, so one mass stands for them only roughly. None of these numbers for the electrons counts as a value, since the crystal would distort.", "Holes, at Γ: the conductivity mass is 1.2, and α uses ⟨√m⟩² = 2.0, over 2 bands. Summed over the polar modes, α is 4.70, and with a mean phonon of 66 meV the length √(ħ/2mω) is 5.4 Å. The polaron is bound by 332 meV, and its mass is 5.7. With the band's anisotropy, the coupling is taken to add to the polaron's mass as α = 5.39 would in a round band. The bands' mixing, which is left out, would make the polaron heavier. By direction and band, the masses run from about 1.1 to 7.4 or more, so one mass stands for them only roughly. So heavy a carrier, with so short a length, may really be a small polaron, which this model doesn't describe. Another valley at a point near k = (0, 1, 0.04), 0.13 eV further from the gap, is left out. None of these numbers for the holes counts as a value, since the crystal would distort, and since their band is so far from a parabola that the fitted conductivity mass may be far too light.", "The remaining notes are on the crystal's structure and ground state.", "The crystal lies 35 meV per atom above another structure of this formula, a measured one (COD 1532747) in space group Pnma."]}, "run_times": {"this_property": ["r²SCAN DFPT Γ-point phonons, permittivity and Born charges with their ground state (20 atoms, 32 k-points, further k-points of its own for the field's response): 47 s on 16 vCPUs (AMD EPYC).", "r²SCAN single point with band energies (20 atoms, 32 k-points, bands at 56 k-points): 10 s on 16 vCPUs (AMD EPYC).", "r²SCAN single point with band energies, 3 runs (20 atoms, 32 k-points): from 9 s to 12 s (both of those: bands at 4 k-points) on 4 vCPUs (AMD EPYC), summing to 32 s.", "Together these used 17 vCPU-minutes."]}}